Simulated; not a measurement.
{"what": "Modifying a surface, as before an etch: added H, on bare 4H-SiC(11-20)", "coverage": "16 H atoms in the cell, which is 14.9 per nm², or 8 for each (1×1) cell of the unreconstructed face", "series": "The coverage changes, through 2, 4, 8, 12, 16, 20, 24 and 32 in the cell.", "method": "Plane-wave PAW DFT in our DFT code, with a smooth cutoff centred on 570 eV, a Γ-centred 3×3 mesh, a dipole correction, and Gaussian smearing of 0.02 eV, extrapolated to zero. Slabs and gases were relaxed in r²SCAN+rVV10. RPBE, rev-vdW-DF2 and HSE06 are single points on the r²SCAN+rVV10 structures and lattice, and of those only rev-vdW-DF2 has dispersion. The cell keeps the untreated lattice, so a modified layer can be strained. Energies have no zero-point, thermal or spin–orbit terms, and none is a barrier. Each slab's energy had a search for lower electronic states, spin-polarised ones included (a lighter one in HSE06). Each gas is the lowest of a few shapes, in each functional's own lowest spin, which needn't be the measured ground state.", "starting_surface": "C₅₆Si₅₆, over 107.2 Å². The slab was cut from the bulk crystal, with 7 atomic layers and a bare, relaxed back. The lowest 3 are held. The best arrangements from annealing with the learned potential PET-MAD-S were at most 0.01 eV lower in DFT.", "search": "Basin hopping with short anneals, on the learned potentials PET-MAD-XS and PET-MAD-S (1.6), which have no spin, tried 18,703 structures, with the added atoms on the surface, in its bonds and beneath it. The lowest structures at a neighbouring coverage (after a further search) and with other added elements were also tried here, first on a learned potential. The surface's own atoms could move, but none was added or lost. A structure didn't count if a molecule had come off (but for a hydride that hydrogen bonds hold), if two like added atoms had bonded, if one lay among the held atoms, or if it stood over 6 Å above the starting top. DFT calculated 16 of them and relaxed 2, with PET-MAD-S choosing the optimiser's steps. The lowest in this cell needn't be the real surface's form, nor one that it can reach.", "known_errors": "This kind's check against measurements passed for structures, and missed for energies and levels. In r²SCAN+rVV10, 25 bond lengths of adatoms on metals, Si and Ge were off by a mean 1.3% (0.03 Å), and the commonest site was right in all 30 layers, though for I on Ni(100) the lowest structure was a rebuilt one, and not the measured overlayer. It overbound H, O, Cl and I on metals by a mean 12% of the bond to the free atom (0.41 eV in 14 cases, against a mark of 8%), and by 28% in the four with a halogen. On those 14, rev-vdW-DF2 erred by 12% and RPBE by 5%. They take the lowest calculated coverage, which can be below the measured one. In r²SCAN+rVV10, eight changes of a work function, ionisation energy or electron affinity were off by a mean 38% (0.51 eV, against a mark of 25%), and 11 of 12 measured signs were right. The largest error was 87% (2.6 eV), for O on diamond, where the search found a rebuilt layer that the real surface needn't have. No binding energy was checked on a semiconductor. Against nine measured enthalpies of reactions among main-group gases, the bare electronic energies were off by a mean 2% (0.16 eV) in r²SCAN+rVV10, 8% in RPBE, 5% in rev-vdW-DF2 and 2% in HSE06. Against four of tungsten's fluorides, which also lack spin–orbit coupling, r²SCAN+rVV10 overbound by a mean 7% (0.9 eV). Removal energies haven't been checked against measurements, and aren't etch rates. They can jump by several eV between coverages, with how well the hole heals. Of about 1,600 whose remaining atoms another calculation also reached, a fifth were over 10% lower with the rest in its lowest known form. RPBE's removal energies can be far below the others'. In one test each on Si, TiN and HfO₂, relaxing the slabs in RPBE at its own volume raised them by 1, 5 and 19% (up to 0.65 eV), which closed under a fifth of that difference. A second search, twice as hard and from another seed, ended over 0.05 eV a cell above or below the first in 3 of 78 plain overlayers, and in 33 of 76 rebuilt layers. Those 33 differed by a median 3% of the mean reaction energy (0.04 eV), and four by over 10%. On the same structures and one k-point, VASP differed from our DFT code by a mean 0.7% in both 173 reaction energies (0.01 eV) and 100 removal energies (0.03 eV).", "lowest_structure_in_r²SCAN+rVV10": "The added atoms lie on the surface, and break none of its back bonds.", "reaction_energies_eV (negative is downhill)": [{"reaction": "1/2 H₂(g) → H(surface)", "mean_from_the_starting_surface": {"r²SCAN+rVV10": -1.3, "RPBE": -1.11, "rev-vdW-DF2": -1.21, "HSE06": -1.31}, "methods_on_its_sign": "they agree", "mean_from_12_to_16_in_the_cell": {"r²SCAN+rVV10": -1.32, "RPBE": -1.11, "rev-vdW-DF2": -1.22, "HSE06": -1.33}}, {"reaction": "H(g) → H(surface)", "mean_from_the_starting_surface": {"r²SCAN+rVV10": -3.64, "RPBE": -3.39, "rev-vdW-DF2": -3.64, "HSE06": -3.57}, "methods_on_its_sign": "they agree"}], "taking_off_an_atom": {"about": "The energy to take one atom of the surface into the gas, alone or with ligands from within 5 Å. PET-MAD-S ranked up to 12 unlike atoms that have enough within that reach, mostly with only their own and the nearest others, and DFT relaxed what the easiest of those left behind. That had no further search, so each value is an upper bound on its reaction's energy in this cell. A lone atom was taken from a modified site. Bonds and moves are net changes, since a like atom can drop into the hole. Only these products were tried.", "from_this_surface": [{"leaves_as": "SiH(g)", "its_unpaired_electrons_in_r²SCAN+rVV10": 1, "energy_eV": {"r²SCAN+rVV10": 9.56, "RPBE": 8.16, "rev-vdW-DF2": 9.0, "HSE06": 9.32}, "methods_on_the_sign": "they agree", "bonds_cut": {"C–Si": 3}, "net_bonds_gained_by_the_rest": {"C–C": 1}, "its_ligands": "It had 1 of its 1 ligand already.", "atoms_tried": 4, "largest_move_of_the_rest_Å": 1.55}, {"leaves_as": "SiH₄(g)", "its_unpaired_electrons_in_r²SCAN+rVV10": 0, "energy_eV": {"r²SCAN+rVV10": 7.78, "RPBE": 6.11, "rev-vdW-DF2": 7.1, "HSE06": 7.6}, "methods_on_the_sign": "they agree", "bonds_cut": {"C–Si": 3, "C–H": 3}, "net_bonds_gained_by_the_rest": {"Si–Si": 1, "C–C": 2, "C–Si": -2}, "its_ligands": "It had 1 of its 4 ligands, and took 3 from other atoms.", "atoms_tried": 4, "largest_move_of_the_rest_Å": 2.35}, {"leaves_as": "CH₄(g)", "its_unpaired_electrons_in_r²SCAN+rVV10": 0, "energy_eV": {"r²SCAN+rVV10": 5.06, "RPBE": 3.68, "rev-vdW-DF2": 4.67, "HSE06": 4.8}, "methods_on_the_sign": "they agree", "bonds_cut": {"C–Si": 3, "Si–H": 3}, "net_bonds_gained_by_the_rest": {"Si–Si": 2}, "its_ligands": "It had 1 of its 4 ligands, and took 3 from other atoms.", "atoms_tried": 4, "largest_move_of_the_rest_Å": 0.63}], "from_the_starting_surface": [{"leaves_as": "Si(g)", "its_unpaired_electrons_in_r²SCAN+rVV10": 2, "energy_eV": {"r²SCAN+rVV10": 7.31, "RPBE": 6.17, "rev-vdW-DF2": 6.78, "HSE06": 7.17}, "methods_on_the_sign": "they agree", "bonds_cut": {"C–Si": 3}, "net_bonds_gained_by_the_rest": {"C–C": 2, "C–Si": -2}, "atoms_tried": 3, "largest_move_of_the_rest_Å": 2.42, "with_the_rest_in_its_lowest_known_form": {"about": "Another calculation reached a lower structure of the remaining atoms, by taking SiS off the surface with added S (1 in the cell). Getting there from this one may take several hops, which weren't calculated.", "energy_eV": {"r²SCAN+rVV10": 7.08, "RPBE": 5.91, "rev-vdW-DF2": 6.54, "HSE06": 6.98}}}]}, "the_modified_layer": {"about": "All in r²SCAN+rVV10, as means over each group. For the surface's own atoms, two numbers are the values before and after the modification. Bonds are judged by distance. A back bond joins two of the starting surface's atoms, other than H and terminal groups, and counts as broken once it's 25% longer or another atom has gone into it. ICOHP (more negative for a stronger covalent bond, and not a bond energy) and the bond order ICOBI come from our DFT code's own, still provisional projection, and compare only between bonds of the same elements. Bader's charges are left out where their basins are in doubt. Löwdin's depend on the projection, and show only trends.", "added_atoms": [{"atoms": "8 H, bonded to 1 C", "height_over_those_Å": 0.9, "Bader_charge_e": 0.03, "Löwdin_charge_e": 0.21, "H–C": {"length_Å": 1.097, "ICOHP_eV": -8.07, "ICOBI": 0.9}}, {"atoms": "8 H, bonded to 1 Si", "height_over_those_Å": 1.24, "Bader_charge_e": -0.71, "Löwdin_charge_e": -0.13, "H–Si": {"length_Å": 1.493, "ICOHP_eV": -6.32, "ICOBI": 0.89}}], "lowest_and_highest_added_atom_over_the_starting_top_Å": [0.83, 1.19], "mean_distance_to_the_nearest_like_added_atom_Å": {"H": 2.4}, "the_surface's_atoms": [{"atoms": "8 C, bonded to 1 H of the added atoms", "rise_Å": -0.02, "Bader_charge_e": [-2.76, -2.21], "change_of_Löwdin_charge_e": 0.07, "back_bonds_an_atom": {"before": 3.0, "kept": 3.0}, "kept_back_bonds": {"to": "Si", "length_Å": [1.793, 1.87], "ICOHP_eV": [-8.61, -7.24], "ICOBI": [1.032, 0.855]}}, {"atoms": "8 Si, bonded to 1 H of the added atoms", "rise_Å": 0.21, "Bader_charge_e": [2.75, 2.88], "change_of_Löwdin_charge_e": -0.18, "back_bonds_an_atom": {"before": 3.0, "kept": 3.0}, "kept_back_bonds": {"to": "C", "length_Å": [1.792, 1.87], "ICOHP_eV": [-8.54, -7.07], "ICOBI": [1.036, 0.856]}}], "broken_back_bonds_in_the_cell": 0}, "levels_eV": {"about": "The edges are the highest filled and lowest empty levels on the mesh, from the vacuum over the top face. The whole slab's are often states of its untreated back, so the upper half's take only levels with a third or more of their weight above about the starting slab's middle, and can jump by 1 eV or more as a level crosses that share. They are a thin slab's, which may be surface states, and aren't the bulk's ionisation energy or electron affinity.", "edges": {"r²SCAN+rVV10": {"before": {"whole_slab": [-5.64, -4.63], "upper_half": [-5.64, -4.63]}, "after": {"whole_slab": [-4.84, -3.53], "upper_half": [-5.48, -2.12]}}, "HSE06": {"before": {"whole_slab": [-5.95, -4.39], "upper_half": [-5.95, -4.39]}, "after": {"whole_slab": [-5.2, -3.32], "upper_half": [-5.86, -1.9]}}}, "rise_of_the_vacuum_level_over_the_held_atoms'_potential": {"r²SCAN+rVV10": -0.95, "RPBE": -0.87, "rev-vdW-DF2": -0.95, "HSE06": -0.91}}, "other_structures": {"others_that_r²SCAN+rVV10_relaxed_to_within_0.01_to_0.2_eV_a_cell": 0, "some_with_other_sites_or_bonds (which needn't be the next lowest)": [{"r²SCAN+rVV10_energy_above_this_one_eV_a_cell": 1.6, "added_atoms": "9 H bonded to 1 C; 7 H bonded to 1 Si. Broken bonds of the surface's own: 1."}]}, "structure": {"about": "Relaxed in r²SCAN+rVV10, in Cartesian Å, and without its 64 deepest atoms.", "cell": [[10.652, 0.0, 0.0], [0.0, 10.068, 0.0], [0.0, 0.0, 29.0]], "added": ["H 8.20 2.96 12.48", "H 2.87 2.96 12.48", "H 7.79 7.99 12.48", "H 2.46 7.99 12.48", "H 9.97 5.49 12.48", "H 0.69 0.45 12.48", "H 6.01 0.45 12.48", "H 4.64 5.49 12.48", "H 7.59 5.28 12.13", "H 2.27 5.28 12.13", "H 3.06 0.25 12.13", "H 8.39 0.25 12.13", "H 0.49 2.81 12.12", "H 4.84 7.84 12.12", "H 5.82 2.81 12.12", "H 10.17 7.84 12.12"], "others": ["Si 3.56 2.49 11.24", "Si 7.10 7.53 11.24", "Si 1.77 7.53 11.24", "Si 8.88 2.49 11.24", "Si 10.65 10.05 11.24", "Si 5.33 5.02 11.24", "Si 0.01 5.02 11.24", "Si 5.32 10.05 11.24", "C 7.09 5.65 11.23", "C 1.76 5.65 11.23", "C 8.90 0.62 11.23", "C 3.57 0.62 11.23", "C 10.63 3.15 11.22", "C 5.35 8.19 11.22", "C 0.03 8.19 11.22", "C 5.30 3.15 11.22", "C 2.67 8.17 9.72", "C 7.99 8.17 9.72", "C 2.67 3.14 9.72", "C 7.99 3.14 9.72", "Si 2.66 10.05 9.72", "Si 2.67 5.02 9.72", "Si 8.00 5.02 9.72", "Si 7.99 10.05 9.72", "C 9.77 5.65 9.72", "C 0.89 0.62 9.72", "C 4.44 5.65 9.72", "C 6.22 0.62 9.72", "Si 0.90 2.50 9.71", "Si 4.44 7.54 9.71", "Si 9.76 7.54 9.71", "Si 6.22 2.50 9.71", "C 1.78 5.65 8.19", "C 7.11 5.65 8.19", "C 3.55 0.61 8.19", "C 8.88 0.61 8.19", "Si 1.78 7.54 8.18", "Si 7.10 7.54 8.18", "Si 3.55 2.50 8.18", "Si 8.88 2.50 8.18", "Si 10.65 10.06 8.18", "Si 0.01 5.02 8.18", "Si 5.33 5.02 8.18", "Si 5.32 10.06 8.18", "C 0.00 8.17 8.18", "C 5.33 8.17 8.18", "C 0.00 3.14 8.18", "C 5.33 3.14 8.18"]}, "run_times": ["r²SCAN+rVV10 relaxation of the starting surface in our DFT code, with other functionals' single points (112 atoms): 855 s on 16 vCPUs (Intel Xeon).", "r²SCAN+rVV10 relaxations of a gas in our DFT code, with other functionals' single points, 6 runs (1 to 5 atoms): 29 to 682 s each on 8 vCPUs (AMD EPYC).", "relaxations with the treatment undone, on the learned potential PET-MAD-S (1.6): 50 s on 16 vCPUs (Intel Xeon).", "r²SCAN+rVV10 relaxations of the surfaces that products leave behind, in our DFT code, with other functionals' single points, 3 runs (111 to 126 atoms): 2,862 to 6,347 s each on 16 vCPUs (AMD EPYC 9755, Intel Xeon).", "HSE06 single points in our DFT code, from r²SCAN+rVV10's states, 2 runs (112 to 128 atoms): 55 to 114 s each on one H100.", "basin hopping on the learned potentials PET-MAD-XS and PET-MAD-S (1.6), 3 runs (128 atoms): 2,721 to 4,369 s each on 16 vCPUs (AMD EPYC, Intel Xeon).", "r²SCAN+rVV10 relaxations of a coverage's candidates in our DFT code, with other functionals' single points (128 atoms): 1,317 s on 16 vCPUs (AMD EPYC).", "relaxations with a learned potential, and not DFT (128 atoms): 2 s on one shared H100."]}